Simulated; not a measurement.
{"formula": "MoCr2Ga", "space_group": "Ama2", "property": "orbital make-up of the electronic states", "method": {"name": "r²SCAN, with Löwdin's projections of the states", "program": "our DFT code", "known_error": "In our tests on 61 crystals, our DFT code and VASP agreed within 0.05 eV on a centre and 1 point on a share nine times in ten, but another choice of orbitals often changes a share by 10 to 60% of itself, and typically moves a centre by 0.1 eV, or by 0.3 for an early metal's d and 0.7 for a metal's p."}, "notes": ["Our DFT code projects the states on free atoms' orbitals, made orthogonal by Löwdin's method, and our own script averages over energy, so counts and shares are approximate.", "A shell's centre is the mean energy of the middle 80% of its filled states, over all its element's atoms, and its marks are the means around their 10% and 90% points. Its count includes its share of the bonds, so a formally empty shell has one too.", "Energies are from the Fermi level, and states are counted down to −17 eV. A shell may have gaps between its marks, so its centre is a mean and needn't be a level. Weight in a distant band can pull a mark far out, and the centre too.", "Densities of states are of both spins, and are converged to about 5%, except beside narrow peaks and in dips. Those at the Fermi level are averaged over about 0.1 eV, so beside a steep edge they take in its tail.", "The rest of the states lies in shells that aren't named, such as most elements' outer s, or in no orbital, as between the atoms. Most metals' empty p shells aren't projected on, so their neighbours' counts and shares take in part of that weight.", "The remaining notes are on the crystal's structure and ground state.", "r²SCAN puts the magnetic metals Cr, Fe and Co too low in energy beside many of their compounds, so one that has been made can seem unstable, most of all where that element is among its competing phases.", "r²SCAN can give a metal moments that are too large, or that the real one lacks, and can choose the wrong order."], "caution": "The crystal's structure or ground state is in some doubt; see the notes after the results.", "structure": {"cell": {"a": 4.779, "b": 6.745, "c": 6.819}, "sites": [["Mo", "4b", 0.25, 0.1235, 0], ["Cr", "4a", 0, 0, 0.3713], ["Cr", "4b", 0.25, 0.3717, 0.2517], ["Ga", "4b", 0.25, 0.243, 0.6249]], "relaxed_in": "r²SCAN", "starting_structure": "a calculated one from the Open Quantum Materials Database"}, "values": {"filled_shells": {"Mo 4d": {"electrons_per_atom": 5.4, "centre_eV": -2.51, "lower_mark_eV": -4.9, "upper_mark_eV": -0.6}, "Cr 3d": {"electrons_per_atom": 5.1, "centre_eV": -2.13, "lower_mark_eV": -4.0, "upper_mark_eV": -0.6}, "Ga 4s": {"electrons_per_atom": 1.1, "centre_eV": -7.61, "lower_mark_eV": -8.8, "upper_mark_eV": -3.7}, "Ga 4p": {"electrons_per_atom": 2.5, "centre_eV": -3.34, "lower_mark_eV": -5.3, "upper_mark_eV": -1.0}}, "states_at_the_fermi_level_per_eV_per_atom": 0.47, "mean_states_per_eV_per_atom_in_ranges_from_the_fermi_level": {"−1.5 to 0 eV": 0.92, "−0.3 to 0 eV": 0.56, "0 to 0.3 eV": 0.5, "0 to 1.5 eV": 0.72}, "shares_at_the_fermi_level_percent": {"Cr 3d": 56, "Mo 4d": 29, "Ga 4p": 8, "Ga 4s": 1, "the rest": 6}, "states_at_the_fermi_level_per_eV_per_atom_of_its_element": {"Mo 4d": 0.53, "Cr 3d": 0.53, "Ga 4s": 0.015, "Ga 4p": 0.15}}, "ground_state": {"method": "r²SCAN", "program": "our DFT code", "energy_above_hull_meV_per_atom": 133, "magnetic_order": "antiferromagnetic"}, "notes_on_the_results": {"notes": ["Within 1.5 eV of the Fermi level the density of states, per eV and atom and averaged over about 0.1 eV, is highest (1.21) at −1.20 eV. Within 1.5 eV of the Fermi level it is lowest (0.47) at the Fermi level.", "The remaining notes are on the crystal's structure and ground state.", "In its magnetic order, a distortion strains the crystal by up to 0.5% and shifts atoms by up to 0.02 Å, which is averaged out in the structure that is given."]}, "run_times": {"this_property": ["Our DFT code, r²SCAN single point with density of states (8 atoms, 8×8×8 k-mesh, 14×14×14 k-mesh for the density of states, spin-polarised): 4.9 min on 16 vCPUs (AMD EPYC)."]}}